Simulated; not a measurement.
{"formula": "Mg2InVN4", "space_group": "Pmn2_1", "property": "orbital make-up of the electronic states", "method": {"name": "r²SCAN, with Löwdin's projections of the states", "program": "our DFT code", "known_error": "In our tests on 61 crystals, our DFT code and VASP agreed within 0.05 eV on a centre and 1 point on a share nine times in ten, but another choice of orbitals often changes a share by 10 to 60% of itself, and typically moves a centre by 0.1 eV, or by 0.3 for an early metal's d and 0.7 for a metal's p."}, "notes": ["Our DFT code projects the states on free atoms' orbitals, made orthogonal by Löwdin's method, and our own script averages over energy, so counts and shares are approximate.", "A shell's centre is the mean energy of the middle 80% of its filled states, over all its element's atoms, and its marks are the means around their 10% and 90% points. Its count includes its share of the bonds, so a formally empty shell has one too.", "What a shell has below the lowest energy that is counted, as in the 2s bands of N, O and F, is left out, so its count can be short.", "Energies are from the valence-band top, and states are counted down to −12 eV, or −17 for In 5s. A shell may have gaps between its marks, so its centre is a mean and needn't be a level. Weight in a distant band can pull a mark far out, and the centre too.", "The shares of the highest filled and the lowest empty state are means over any states that are degenerate with them. Those within 0.3 eV can differ, since a flatter band nearby can outweigh that state.", "The rest of the states lies in shells that aren't named, such as most elements' outer s, or in no orbital, as between the atoms. Most metals' empty p shells aren't projected on, so their neighbours' counts and shares take in part of that weight.", "These states are calculated without spin–orbit coupling, which would split In 5p.", "The remaining notes are on the crystal's structure and ground state.", "The gap in r²SCAN is typically 20 to 30% too narrow, by our tests."], "structure": {"cell": {"a": 6.659, "b": 5.797, "c": 5.313}, "sites": [["Mg", "4b", 0.2481, 0.1677, 0], ["In", "2a", 0, 0.3444, 0.4987], ["V", "2a", 0, 0.6735, 0.9933], ["N", "2a", 0, 0.3722, 0.0898], ["N", "2a", 0, 0.6846, 0.6562], ["N", "4b", 0.2236, 0.8234, 0.1064]], "relaxed_in": "r²SCAN", "starting_structure": "a calculated one from the Alexandria database"}, "values": {"filled_shells": {"In 5s": {"electrons_per_atom": 0.8, "centre_eV": -6.44, "lower_mark_eV": -13.7, "upper_mark_eV": -2.8}, "In 5p": {"electrons_per_atom": 1.0, "centre_eV": -2.86, "lower_mark_eV": -4.0, "upper_mark_eV": -1.0}, "V 3d": {"electrons_per_atom": 3.1, "centre_eV": -2.6, "lower_mark_eV": -4.2, "upper_mark_eV": -1.4}, "N 2p": {"electrons_per_atom": 4.4, "centre_eV": -1.91, "lower_mark_eV": -3.9, "upper_mark_eV": -0.5}}, "shares_within_0.3_eV_of_the_valence_band_top_percent": {"N 2p": 94, "In 5p": 1, "V 3d": 1, "the rest": 4}, "shares_within_0.3_eV_of_the_conduction_band_bottom_percent": {"V 3d": 61, "N 2p": 15, "In 5s": 10, "In 5p": 5, "the rest": 10}, "shares_of_the_highest_filled_state_percent": {"N 2p": 96, "V 3d": 1, "the rest": 3}, "shares_of_the_lowest_empty_state_percent": {"V 3d": 62, "N 2p": 16, "In 5s": 12, "In 5p": 3, "the rest": 8}}, "ground_state": {"method": "r²SCAN", "program": "our DFT code", "energy_above_hull_meV_per_atom": 10, "magnetic_order": "none"}, "run_times": {"this_property": ["Our DFT code, r²SCAN single point with density of states (16 atoms, 100 k-points, 990-point k-mesh for the density of states): 38 s on 16 vCPUs (AMD EPYC)."]}}